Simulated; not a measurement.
{"formula": "Ir2Zn", "space_group": "P-3m1", "property": "band gap", "method": {"name": "HSE06, without phonons or spin–orbit coupling", "program": "dft", "known_error": "In our tests HSE06 closed several narrow gaps, of up to 0.3 eV, and an optical one of 0.75 eV. A zero can also be false where the real crystal has a lower symmetry."}, "caution": "The crystal's structure or ground state is in some doubt; see the notes after the results.", "structure": {"cell": {"a": 2.728, "c": 6.505}, "sites": [["Ir", "2d", "1/3", "2/3", 0.3319], ["Zn", "1a", 0, 0, 0]], "relaxed_in": "r²SCAN", "starting_structure": "a calculated one from the Alexandria database"}, "values": {"band_gap_eV": 0.0, "band_gap_with_spin_orbit_eV": null}, "ground_state": {"method": "r²SCAN", "program": "dft", "energy_above_hull_meV_per_atom": 72, "band_gap_eV": 0.0, "band_gap_with_spin_orbit_eV": 0.0, "magnetic_order": "none"}, "notes_on_the_results": {"notes": ["HSE06 with spin–orbit coupling wasn't run, since so plain a metal would have no gap with it either.", "The remaining notes are on the crystal's structure and ground state.", "Another structure of this formula, one from Alexandria in space group Cm, lies 34 meV per atom below the crystal."]}, "run_times": {"this_property": ["HSE06 single point with band energies (3 atoms, 400 k-points, bands at 4 k-points): 11 s on 16 vCPUs (Intel Xeon)."]}}